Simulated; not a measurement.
{"formula": "BaNiN", "space_group": "Pnma", "property": "relaxed structure and formation energy", "method": {"name": "r²SCAN", "program": "dft", "known_error": "On magnetic metals in our tests, it missed measured formation enthalpies by 0.08 eV per atom and volumes by 2% on average. Its competing phases and elements may have used any of our builds. Put on one zero, their energies agreed within 0.13 meV per atom in nine of ten, but about one magnetic run in fifty ended in another state."}, "notes": ["A learned potential took the relaxation's first steps, and DFT finished it. No distortion of lower symmetry was looked for, except any that an order of spins or orbitals brings, so the crystal may be unstable against one.", "The hull is built from a list of measured and predicted phases of these elements, in the same method. Most of those were relaxed by a learned potential and then loosely by DFT, which in a few left the potential's cell as it was.", "In our tests the cohesive energies of 22 transition metals missed by 0.4 eV per atom on average, and a compound carries its elements' errors in proportion.", "The states at the Fermi level are averaged over about 0.1 eV.", "A label such as Ba1 counts that element's sites, in the structure's order.", "The formation energy is relative to bcc Ba, ferromagnetic fcc Ni and N₂ molecules.", "r²SCAN can give a metal moments that are too large, or that the real one lacks, and can choose the wrong order."], "caution": "Some of these results are doubtful; see the notes after them.", "structure": {"cell": {"a": 9.647, "b": 13.664, "c": 5.422}, "sites": [["Ba", "4c", 0.0053, 0.25, 0.0195], ["Ba", "8d", 0.1729, 0.0874, 0.4716], ["Ni", "4a", 0, 0, 0], ["Ni", "8d", 0.1444, 0.6624, 0.4387], ["N", "4c", 0.282, 0.25, 0.1512], ["N", "8d", 0.0721, 0.5769, 0.2252]], "relaxed_in": "r²SCAN", "before_relaxation": {"source": "a measured one from the Crystallography Open Database", "space_group": "Pnma", "cell": {"a": 9.639, "b": 13.674, "c": 5.432}, "sites": [["Ba", "4c", 0.0026, 0.25, 0.0175], ["Ba", "8d", 0.1719, 0.088, 0.4737], ["Ni", "4a", 0, 0, 0], ["Ni", "8d", 0.1479, 0.6613, 0.446], ["N", "4c", 0.2759, 0.25, 0.1584], ["N", "8d", 0.0759, 0.5773, 0.2268]]}}, "values": {"formation_energy_eV_per_atom": -0.594, "energy_above_hull_meV_per_atom": 0, "cohesive_energy_eV_per_atom": 4.42, "band_gap_eV": 0.0, "states_at_fermi_level_per_eV_per_atom": 0.12, "unenhanced_sommerfeld_coefficient_mJ_per_K2_per_mol_of_atoms": 0.27, "density_g_per_cm3": 5.86, "volume_Å3_per_atom": 19.85, "magnetic_order": "antiferromagnetic", "kind_of_order_is_decided_in_this_method": true, "net_moment_μB_per_formula_unit": 0.0, "dimensions_of_bonding": 3, "is_polar": false, "nearest_neighbours_Å": {"Ni–N": 1.75, "Ba–N": 2.76}, "neighbours": {"Ba1": "4 N (1 at 2.76, 1 at 2.80 and 2 at 2.81 Å) and 8 Ni at 3.11 to 3.61 Å", "Ba2": "4 N at 2.79 to 3.01 Å and 7 Ni at 3.25 to 3.54 Å", "Ni1": "2 N at 1.75 Å (180° apart), 8 Ba at 3.28 to 3.52 Å and 2 Ni at 3.54 Å", "Ni2": "2 N at 1.79 and 1.81 Å (179° apart), 1 Ni at 2.39 Å and 7 Ba at 3.11 to 3.61 Å [1 more Ni at 3.54 Å]", "N1": "2 Ni at 1.81 Å (83° apart) and 4 Ba (1 at 2.76, 1 at 2.80 and 2 at 3.01 Å) [NNi₂Ba₄ octahedron, angles 79 to 102°]", "N2": "2 Ni at 1.75 and 1.79 Å (176° apart) and 4 Ba at 2.79 to 2.88 Å [NNi₂Ba₄ octahedron, angles 82 to 96°]"}, "shortest_distances_of_other_pairs_Å": {"Ba–Ba": 3.68}, "lowest_mixture_of_other_formulas": [{"formula": "Ba2Ni3N2", "space_group": "Aea2", "share_of_atoms": 0.467, "formation_energy_eV_per_atom": -0.491, "structure_is_from": "the Materials Project"}, {"formula": "Ba8Ni6N7", "space_group": "C2/c", "share_of_atoms": 0.467, "formation_energy_eV_per_atom": -0.586, "structure_is_from": "the Materials Project"}, {"formula": "BaN2", "space_group": "C2/c", "share_of_atoms": 0.067, "formation_energy_eV_per_atom": -0.68, "structure_is_from": "the Materials Project"}], "energy_above_that_mixture_meV_per_atom": -46}, "measured": ["Measured at an unlisted temperature: a = 9.639 Å, b = 13.674 Å and c = 5.432 Å (Journal of the Less-Common Metals 159, 29, 1990; COD 1534796). The relaxed volume is 0.2% smaller. In the measured cell, the relaxed fractional coordinates put every atom within 0.08 Å of its measured place.", "Measured: volume 19.89 Å³/atom (diffraction)."], "notes_on_the_results": {"notes": ["Through its 4 N, each Ba shares edges with 2 Ba, and corners with 8 Ba (Ba–N–Ba 79 to 175°). That count leaves out Ni.", "Another structure of this formula, one built by analogy with a form of CaNiN, in space group P4_2/mmc, lies 78 meV per atom above the crystal.", "The relaxed crystal is itself among the listed phases, one from the Materials Project, and the Materials Project or the COD lists a sample in its space group.", "Without a U, r²SCAN may turn an insulating nitride with moments into a metal: in our tests HSE06 opened a gap of over 0.3 eV in 12 of 40 such metals."]}, "run_times": {"relaxation_and_ground_state": ["The learned potential PET-OMat, first guess at the structure, which DFT may not use (36 atoms): 10 s on 4 vCPUs (AMD EPYC).", "r²SCAN single point, 19 runs: from 14 s (36 atoms, 60 k-points, light settings) to 4.9 min (72 atoms, 60 k-points, spin-polarised) on 16 vCPUs (AMD EPYC), summing to 38 min.", "r²SCAN relaxation, 3 runs (spin-polarised, 5 steps): from 80 s (36 atoms, 60 k-points) to 5.5 min (72 atoms, 30 k-points) on 16 vCPUs (AMD EPYC), summing to 10 min.", "r²SCAN single point, 5 runs (spin-polarised, light settings): from 88 s (36 atoms, 60 k-points) to 39 min (72 atoms, 32 k-points) on 16 vCPUs (AMD EPYC), summing to 97 min.", "r²SCAN single point with band energies (72 atoms, 60 k-points, bands at 57 k-points, spin-polarised): 11 min on 16 vCPUs (AMD EPYC).", "Together these used 42 vCPU-hours."]}}